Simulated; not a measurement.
{"formula": "CuAl2", "space_group": "I4/mcm", "property": "relaxed structure and ground state", "method": {"name": "B3LYP", "program": "dft", "in_general": "The crystal is relaxed with density functional theory in a plane-wave PAW code, using B3LYP, a hybrid functional that was fitted to molecules, with a fifth of exact exchange, with spin. DFT starts from a learned potential's guess (PET-MAD or PET-OMat) where that lies near the starting structure, and from the starting structure too where the guess goes far. A few collinear magnetic orders are tried wherever a moment survives, and the relaxation keeps the starting symmetry unless such an order lowers it. All this is at 0 K, for perfectly ordered crystals, without zero-point energy, spin–orbit coupling, a Hubbard U or long-range dispersion forces. Here r²SCAN relaxes each crystal first and searches its magnetic orders. B3LYP then relaxes it again on a coarser k-mesh, and its energy is corrected to the usual mesh by the change that r²SCAN shows between the two. In HSE06, where we tested it, that leaves an error of about 2 meV per atom in an insulator, and up to 20 in a metal. Where both functionals give a crystal no moments and a gap of over 0.15 eV, and r²SCAN shows that the coarser mesh displaces its structure, that is corrected in the same way."}, "notes": ["B3LYP began from r²SCAN's result, and ran on a coarser k-mesh. Its energy is corrected to the usual mesh by the change that r²SCAN shows between the two, which in a metal leaves it uncertain by 5 to 20 meV per atom."], "structure": {"cell": {"a": 6.153, "c": 4.817}, "sites": [["Cu", "4a", 0, 0, 0.25], ["Al", "8h", 0.1579, 0.6579, 0]], "relaxed_in": "B3LYP", "starting_structure": "a measured one from the Crystallography Open Database", "before_relaxation": {"space_group": "I4/mcm", "cell": {"a": 6.067, "c": 4.877}, "sites": [["Cu", "4a", 0, 0, 0.25], ["Al", "8h", 0.1581, 0.6581, 0]]}}, "values": {"volume_Å3_per_atom": 15.2, "density_g_per_cm3": 4.28, "formation_energy_eV_per_atom": -0.171, "band_gap_eV": 0.0, "magnetic_order": "none"}, "measured": ["Measured at an unlisted temperature: a = 6.067 Å and c = 4.877 Å (Meetsma et al., Journal of Solid State Chemistry, 1989; COD 9012196). The relaxed volume is 1.6% larger. In the measured cell, the relaxed fractional coordinates put every atom within 0.01 Å of its measured place."], "notes_on_the_results": {"notes": ["Relaxed CuAl₂: space group I4/mcm, 6 atoms in the primitive cell, 15.20 Å³ per atom, 4.28 g/cm³", "Neighbours: Cu has 2 Cu at 2.41 Å and 8 Al at 2.61 Å. Al has 4 Cu at 2.61 Å and 7 Al (1 at 2.75, 2 at 2.89 and 4 at 3.09 Å).", "Formation energy: −0.171 eV per atom, from fcc Cu (space group Fm-3m) and fcc Al (space group Fm-3m).", "Magnetism: no moments. No lower state with moments came from a search in r²SCAN.", "r²SCAN had relaxed the crystal to 14.40 Å³ per atom.", "Band gap (B3LYP): none, so it is a metal."]}, "run_times": {"this_calculation": ["r²SCAN single point, 7 runs (6 atoms): from 4 s (5×5×5 k-mesh) to 10 s (11×11×11 k-mesh) on 4 vCPUs (Intel Xeon), summing to 48 s.", "r²SCAN relaxation (6 atoms, 8×8×8 k-mesh, 6 steps): 8 s on 4 vCPUs (Intel Xeon).", "r²SCAN relaxation (6 atoms, 11×11×11 k-mesh, 7 steps): 7 s on 16 vCPUs (Intel Xeon).", "B3LYP relaxation (6 atoms, 5×5×5 k-mesh, 5 steps): 47 s on 16 vCPUs (Intel Xeon).", "Together these used 18 vCPU-minutes."]}}